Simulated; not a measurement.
{"material": "amorphous Sb₅Se₉₅", "family": "selector and phase-change alloys", "design": {"base": "Se", "second": "Sb", "second_percent": 5, "third": null, "third_percent": 0, "fourth": null, "fourth_percent": 0}, "nominal_atomic_percent": {"Sb": 5.0, "Se": 95.0}, "method": "A learned potential (a NEP) cooled 6 melts of about 99 atoms (starting temperature 1200 K) at 0.7 K/ps, under 0.3 GPa, and another, PET-MAD, annealed them. r²SCAN+rVV10 then relaxed each glass's atoms and volume at 0 K. The melts were cooled under a load, which was chosen to bring six trial glasses near their measured densities. So fast a quench leaves more disorder than a real glass has, and the composition may really crystallise or unmix. VASP then calculated the cells in r²SCAN+rVV10 at one k-point, without spin. A learned potential proposes how the ions follow a strain or a field, and directions in which it slides are pinned. That can leave one cell's modulus a fifth too high. The moduli are Voigt's averages, an upper bound. Neighbours are counted within 0.4 Å of the sum of their covalent radii but not across four-membered rings, and their means are over the atoms. The mean bond length averages each kind of bond's median. The formation energy is from the elements' crystals and molecules, with no correction. The electrons' responses are plain r²SCAN's. The spectrum is of independent electrons on a finer mesh, with the empty bands raised by HSE06's shift. Tauc's line is fitted where α is 100,000 to 400,000 per cm. The index is at 1550 nm, from that spectrum alone. The index leaves out the defects' absorption, below the Tauc gap or under 0.25 eV in r²SCAN. A nearly gapless cell's index can be a fifth from the others'.", "check_against_measurements": {"summary": "Against measurements on chalcogenide films and glasses, this method's mean error, and its root-mean-square error in a change, were: density 3% low and 4% (32 cases, and 1 with no value); Young's modulus 14% low and 20% (32 cases); index 7% high and 11% (18 cases); dielectric constant κ 4% high and 24% (8 cases, and 2 with no value); Tauc gap 22% low and 29% (27 cases). Over amorphous materials of all sorts, they were 1% high and 2% for 50 bond lengths, and 1% high and 13% for 53 coordination numbers. Between like materials the Tauc gap did no better than predicting no change. There were too few cases to judge dielectric constant κ. No formation energy or thermal conductivity was compared.", "properties": {"density": {"bar": "met", "least_change_taken_as_resolved": "10%"}, "Young's modulus": {"bar": "missed, with an error in a change of 20%, against a bar of 13% and 44% for predicting no change", "least_change_taken_as_resolved": "22%"}, "refractive index": {"bar": "missed, with an error in a change of 11%, against a bar of 3.5% and 22% for predicting no change", "least_change_taken_as_resolved": "13%"}, "mean bond length": {"bar": "missed, with an error in a change of 2.7% among films, against a bar of 2% and 22% for predicting no change", "least_change_taken_as_resolved": "4%"}, "mean coordination number": {"bar": "missed, with an error in a change of 13% (15% among films), against a bar of 10% and 69% for predicting no change", "least_change_taken_as_resolved": "17%"}}, "failed": {"Tauc gap, between like materials": "an error in a change of 29%, against a bar of 9% and 24% for predicting no change"}}, "remarks": ["Tauc's line is fitted to the cells' mean r²SCAN spectrum of independent electrons, raised by that much, where α is 100,000 to 400,000 cm⁻¹."], "density_g_per_cm3": {"mean": 4.295, "standard_error": 0.022, "cells": 6}, "youngs_modulus_gpa": {"mean": 11.734, "standard_error": 0.768, "cells": 5}, "refractive_index": {"mean": 2.723, "standard_error": 0.039, "cells": 4}, "static_dielectric_constant": {"mean": 9.17, "standard_error": 0.564, "cells": 3}, "tauc_gap_ev": {"mean": 1.445, "standard_error": 0.044, "cells": 4}, "mean_coordination": {"mean": 2.067, "standard_error": 0.013, "cells": 6}, "mean_bond_length_angstrom": {"mean": 2.402, "standard_error": 0.008, "cells": 6}, "formation_energy_ev_per_atom": {"mean": 0.066, "standard_error": 0.002, "cells": 6}, "neighbours": {"Sb": {"Se": {"number": 3.4, "median_distance_angstrom": 2.639}}, "Se": {"Sb": {"number": 0.181, "median_distance_angstrom": 2.639}, "Se": {"number": 1.816, "median_distance_angstrom": 2.355}}}, "spectrum": {"note": "Near and below the gap it includes the defect states that so fast a quench leaves.", "photon_energy_ev": [0.4, 0.9, 1.4, 1.9, 2.4, 2.9, 3.4, 3.9, 4.4], "epsilon_2": [0.0, 1.448, 1.172, 1.558, 4.512, 6.859, 8.11, 8.606, 8.195]}, "notes_on_the_results": {"remarks": ["Cell 2 gave no response to a field. Its gap in r²SCAN is under 0.25 eV, which is too narrow for a finite field.", "Cell 5 gave no elastic constants. The learned potential, which proposes the ions' moves, kept sliding into other minima.", "HSE06's highest filled and lowest empty levels at Γ, which may be a defect's, lie 0.72, 0.32, 1.83, 0.82 eV apart in the cells. It puts the six levels on each side of the gap 0.52 eV further apart, on average, than r²SCAN does.", "The cells' own indices are 2.712, 2.803, 2.619, 2.753, and those cells' mean density is 4.283 g/cm³."]}, "run_times": ["melt and quench on a learned NEP in LAMMPS, and an anneal on PET-MAD-S 1.6, 6 runs (97 to 101 atoms): 680 to 1,158 s each on 4 vCPUs (AMD EPYC, Intel Xeon).", "r²SCAN+rVV10 relaxation in VASP, 6 runs (97 to 101 atoms): 919 to 2,562 s each on 16 vCPUs (AMD EPYC).", "r²SCAN response to a field in VASP, 3 runs (97 to 101 atoms): 1,474 to 7,186 s each on 16 vCPUs (AMD EPYC, Intel Xeon).", "r²SCAN+rVV10 force constants in VASP, 3 runs (97 to 101 atoms): 640 to 764 s each on 16 vCPUs (AMD EPYC, Intel Xeon).", "r²SCAN+rVV10 elastic constants in VASP, 5 runs (97 to 101 atoms): 921 to 1,307 s each on 16 vCPUs (AMD EPYC).", "HSE06 levels in VASP, 4 runs (97 to 101 atoms): 164 to 285 s each on 16 vCPUs (AMD EPYC).", "r²SCAN optical spectrum in VASP, 4 runs (97 to 101 atoms): 688 to 1,066 s each on 16 vCPUs (AMD EPYC, Intel Xeon).", "r²SCAN response to a field in VASP, with no result: 97 s on 16 vCPUs (AMD EPYC).", "r²SCAN+rVV10 elastic constants in VASP, with no result: 337 s on 16 vCPUs (AMD EPYC)."]}